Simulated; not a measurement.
{"formula": "GaV4Te4Se4", "space_group": "F-43m", "property": "orbital make-up of the electronic states", "method": {"name": "r²SCAN, with Löwdin's projections of the states", "program": "our DFT code", "known_error": "In our tests on 61 crystals, our DFT code and VASP agreed within 0.05 eV on a centre and 1 point on a share nine times in ten, but another choice of orbitals often changes a share by 10 to 60% of itself, and typically moves a centre by 0.1 eV, or by 0.3 for an early metal's d and 0.7 for a metal's p."}, "notes": ["Our DFT code projects the states on free atoms' orbitals, made orthogonal by Löwdin's method, and our own script averages over energy, so counts and shares are approximate.", "A shell's centre is the mean energy of the middle 80% of its filled states, over all its element's atoms, and its marks are the means around their 10% and 90% points. Its count includes its share of the bonds, so a formally empty shell has one too.", "Energies are from the valence-band top, and states are counted down to −17 eV. A shell may have gaps between its marks, so its centre is a mean and needn't be a level. Weight in a distant band can pull a mark far out, and the centre too.", "The shares of the highest filled and the lowest empty state are means over any states that are degenerate with them. Those within 0.3 eV can differ, since a flatter band nearby can outweigh that state.", "The rest of the states lies in shells that aren't named, such as most elements' outer s, or in no orbital, as between the atoms. Most metals' empty p shells aren't projected on, so their neighbours' counts and shares take in part of that weight.", "These states are calculated without spin–orbit coupling, which would split Se 4p and Te 5p.", "The remaining notes are on the crystal's structure and ground state.", "r²SCAN can choose the wrong magnetic order, or give one to a crystal that really has none."], "caution": "The crystal's structure or ground state is in some doubt; see the notes after the results.", "values": {"filled_shells": {"Ga 4s": {"electrons_per_atom": 1.1, "centre_eV": -7.76, "lower_mark_eV": -12.4, "upper_mark_eV": -3.4}, "Ga 4p": {"electrons_per_atom": 2.0, "centre_eV": null, "lower_mark_eV": null, "upper_mark_eV": -1.3}, "V 3d": {"electrons_per_atom": 3.8, "centre_eV": -2.15, "lower_mark_eV": -4.8, "upper_mark_eV": -0.7}, "Te 5s": {"electrons_per_atom": 1.7, "centre_eV": -11.53, "lower_mark_eV": -12.6, "upper_mark_eV": -8.0}, "Te 5p": {"electrons_per_atom": 4.3, "centre_eV": -3.02, "lower_mark_eV": -5.8, "upper_mark_eV": -1.2}, "Se 4p": {"electrons_per_atom": 4.4, "centre_eV": -3.55, "lower_mark_eV": -5.0, "upper_mark_eV": -2.0}}, "shares_within_0.3_eV_of_the_valence_band_top_percent": {"V 3d": 77, "Se 4p": 13, "Te 5p": 3, "Ga 4p": 1, "the rest": 5}, "shares_within_0.3_eV_of_the_conduction_band_bottom_percent": {"V 3d": 85, "Se 4p": 9, "Te 5p": 3, "Ga 4p": 1, "Te 5s": 1, "the rest": 2}, "shares_of_the_highest_filled_state_percent": {"V 3d": 77, "Se 4p": 15, "Te 5p": 2, "Ga 4p": 1, "the rest": 4}, "shares_of_the_lowest_empty_state_percent": {"V 3d": 92, "Se 4p": 1, "the rest": 7}, "other_spins_edge_below_the_valence_band_top_eV": 0.59, "other_spins_edge_above_the_conduction_band_bottom_eV": 0.1, "top_and_bottom_have_opposite_spins": false}, "structure": {"cell": {"a": 10.748}, "sites": [["Ga", "4a", 0, 0, 0], ["V", "16e", 0.4014, 0.4014, 0.4014], ["Te", "16e", 0.1373, 0.1373, 0.1373], ["Se", "16e", 0.6257, 0.6257, 0.6257]], "relaxed_in": "r²SCAN", "starting_structure": "a calculated one, made by putting other elements into a structure from the Materials Project or the Crystallography Open Database and relaxing it with the learned potential PET-OMat"}, "ground_state": {"method": "r²SCAN", "program": "our DFT code", "energy_above_hull_meV_per_atom": 36, "magnetic_order": "ferromagnetic"}, "notes_on_the_results": {"notes": ["Part of Ga 4p lies far down, among the s bands, which pull its lower mark down to −11.7 eV, and can pull its centre too, which comes out at −5.43 eV, so neither is given as a value.", "The remaining notes are on the crystal's structure and ground state.", "Without a U, the gap in r²SCAN of a compound with moments on an open d shell can be several times too narrow."]}, "run_times": {"this_property": ["Our DFT code, r²SCAN single point with density of states (13 atoms, 5×5×5 k-mesh, 9×9×9 k-mesh for the density of states, spin-polarised): 37 s on 16 vCPUs (AMD EPYC)."]}}